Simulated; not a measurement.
{"formula": "MgVSn4", "space_group": "I4/mcm", "property": "Mössbauer parameters", "of": {"nucleus": "119Sn"}, "method": {"name": "r²SCAN", "program": "dft", "known_error": "In our tests its isomer shifts missed 27 measured ones by 0.12 mm/s on average, and its splittings were typically a quarter off, and too large for tin(II)."}, "notes": ["The parameters are for atoms at rest. Velocities are for the γ ray of 23.87 keV. The splitting has the sign of eQVzz, for the excited level's tabulated quadrupole moment Q of −132 mb (Stone, IAEA, INDC(NDS)-0833, 2021).", "The hyperfine field rests on the calculated magnetic order, leaves out its orbital and dipolar parts, and isn't given as a value. At Sb in Pd₂MnSb it was 15% too large (Phys. Rev. C 13, OSTI 7362589).", "The isomer shift is against CaSnO₃ or SnO₂, from the density at the nucleus by a straight line that is fitted to the measured shifts of 27 sites. How well it ranks similar crystals hasn't been tested.", "Spin–orbit coupling is left out, which can move the gradients at and beside Sn. In our tests it moved some heavy elements' by next to nothing, and Bi's in Bi₂Se₃ by over half.", "The gradients are those of the magnetic state, whose order, uneven filling of the orbitals or slight distortion can give a site a gradient or an asymmetry that the structure's symmetry forbids.", "The remaining notes are on the crystal's structure and ground state.", "r²SCAN puts grey tin, the reference for Sn, about 0.1 eV per atom too far below white tin, the metal (against the real difference in Mehl et al., arXiv:2010.07168). So a metal's formation energy can be about 0.1 eV too high for each Sn atom, as our fit to measured intermetallics also finds, with a wide scatter. That changes its energy above the hull only where elemental Sn is a competing phase.", "r²SCAN can give a metal moments that are too large, or that the real one lacks, and can choose the wrong order."], "values": {"sites": {"Sn": {"isomer_shift_mm_per_s": 2.29, "quadrupole_splitting_mm_per_s": 1.28, "Vzz_1e21_V_per_m2": -15.1, "asymmetry": 0.41, "Vzz_axis": "at right angles to c", "contact_hyperfine_field_T": null}}}, "structure": {"cell": {"a": 6.901, "c": 11.62}, "sites": [["Mg", "4c", 0, 0, 0], ["V", "4a", 0, 0, 0.25], ["Sn", "16l", 0.156, 0.656, 0.1379]], "relaxed_in": "r²SCAN", "starting_structure": "a calculated one from the Alexandria database"}, "ground_state": {"method": "r²SCAN", "program": "dft", "energy_above_hull_meV_per_atom": 85, "magnetic_order": "ferromagnetic"}, "notes_on_the_results": {"notes": ["At Sn the calculation gives a contact hyperfine field of −44.8 T, counted as positive along the crystal's net spin moment.", "By Löwdin's projections, Sn's valence shell holds 1.59 s and 2.79 p electrons, of which the p orbital along the axis of Vzz holds 1.10 electrons, and the two across it 0.84 each on average. These counts move charge from anions to cations, so they compare only between sites with like neighbours, and to about 0.03 electron. In our tests such counts followed large changes of a gradient, but not always those of about 10%. In a few test crystals an s electron was worth about +3.6 mm/s of shift, and a p electron −0.4."]}, "run_times": {"this_property": ["r²SCAN single point with electric field gradients, 2 runs (12 atoms, spin-polarised): 23 s (7×7×7 k-mesh) and 37 s (9×9×9 k-mesh) on 16 vCPUs (AMD EPYC).", "r²SCAN single point (12 atoms, 400 k-points, spin-polarised): 35 s on 16 vCPUs (AMD EPYC).", "Together these used 25 vCPU-minutes."]}}